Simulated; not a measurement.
{"formula": "K3CeU2S6", "space_group": "C2/m", "property": "orbital make-up of the electronic states", "method": {"name": "r²SCAN+rVV10, with Löwdin's projections of the states", "program": "our DFT code", "known_error": "In our tests on 61 crystals, our DFT code and VASP agreed within 0.05 eV on a centre and 1 point on a share nine times in ten, but another choice of orbitals often changes a share by 10 to 60% of itself, and typically moves a centre by 0.1 eV, or by 0.3 for an early metal's d and 0.7 for a metal's p."}, "notes": ["Our DFT code projects the states on free atoms' orbitals, made orthogonal by Löwdin's method, and our own script averages over energy, so counts and shares are approximate.", "A shell's centre is the mean energy of the middle 80% of its filled states, over all its element's atoms, and its marks are the means around their 10% and 90% points. Its count includes its share of the bonds, so a formally empty shell has one too.", "Energies are from the valence-band top, and states are counted down to −12 eV, or −17 for K 3p, Ce 5d, U 6d and S 3p. A shell may have gaps between its marks, so its centre is a mean and needn't be a level. Weight in a distant band can pull a mark far out, and the centre too.", "In reality the 5f states of U are much changed by spin–orbit coupling and by correlation, which are left out, so their figures are only a rough guide.", "The shares of the highest filled and the lowest empty state are means over any states that are degenerate with them. Those within 0.3 eV can differ, since a flatter band nearby can outweigh that state.", "The rest of the states lies in shells that aren't named, such as most elements' outer s, or in no orbital, as between the atoms. Most metals' empty p shells aren't projected on, so their neighbours' counts and shares take in part of that weight.", "The d shells of Ce and U are wide enough to take in part of the neighbours' states, so their weight in the filled states can be too high.", "These states are calculated without spin–orbit coupling, which would split Ce 4f, and could mix or swap the make-up of the band edges.", "The remaining notes are on the crystal's structure and ground state.", "r²SCAN leaves the 4f electron of trivalent Ce at the Fermi level, which can make an insulator a metal. A partly filled 4f shell has several states in r²SCAN, and a calculation can end in one that is up to 0.1 eV per atom above the lowest.", "A partly filled 5f shell has several states in r²SCAN, and a calculation can end in one that is up to 0.1 eV per atom above the lowest, with another gap and another ranking of the magnetic orders.", "The ground state's moments on uranium are the spins alone, without the orbital moments that spin–orbit coupling brings. The real moments on uranium, and their order, may be quite different, or they may vanish.", "r²SCAN puts the filled 5f levels of uranium too high and the empty ones too low, so the real gap may be much wider than r²SCAN's.", "With spin–orbit coupling a gap in r²SCAN+rVV10 is usually too narrow, so it needn't be nearer the real one than the gap without.", "r²SCAN+rVV10 can choose the wrong magnetic order, or give one to a crystal that really has none."], "caution": "The crystal's structure or ground state is in some doubt; see the notes after the results.", "values": {"filled_shells": {"K 3p": {"electrons_per_atom": 6.0, "centre_eV": -14.99, "lower_mark_eV": -15.1, "upper_mark_eV": -14.8}, "Ce 5d": {"electrons_per_atom": 1.8, "centre_eV": null, "lower_mark_eV": null, "upper_mark_eV": -1.9}, "Ce 4f": {"electrons_per_atom": 1.2, "centre_eV": -0.47, "lower_mark_eV": -2.7, "upper_mark_eV": -0.2}, "U 6d": {"electrons_per_atom": 2.0, "centre_eV": null, "lower_mark_eV": null, "upper_mark_eV": -2.9}, "U 5f": {"electrons_per_atom": 3.1, "centre_eV": -0.48, "lower_mark_eV": -2.8, "upper_mark_eV": -0.1}, "S 3p": {"electrons_per_atom": 4.8, "centre_eV": -3.69, "lower_mark_eV": -4.7, "upper_mark_eV": -3.0}}, "shares_within_0.3_eV_of_the_valence_band_top_percent": {"U 5f": 70, "Ce 4f": 19, "S 3p": 4, "U 6d": 3, "Ce 5d": 3, "the rest": 2}, "shares_within_0.3_eV_of_the_conduction_band_bottom_percent": {"U 6d": 40, "Ce 5d": 19, "U 5f": 11, "S 3p": 9, "Ce 4f": 7, "the rest": 13}, "shares_of_the_highest_filled_state_percent": {"U 5f": 85, "S 3p": 8, "Ce 4f": 4, "U 6d": 1, "the rest": 1}, "shares_of_the_lowest_empty_state_percent": {"U 6d": 47, "Ce 5d": 26, "S 3p": 9, "U 5f": 2, "the rest": 16}, "other_spins_edge_below_the_valence_band_top_eV": 2.72, "other_spins_edge_above_the_conduction_band_bottom_eV": 0.4, "top_and_bottom_have_opposite_spins": false}, "structure": {"cell": {"a": 7.201, "b": 12.472, "c": 7.675, "beta": 108.22}, "sites": [["K", "2a", 0, 0, 0], ["K", "4g", 0, 0.3348, 0], ["Ce", "2d", 0, 0.5, 0.5], ["U", "4h", 0, 0.1668, 0.5], ["S", "4i", 0.2315, 0, 0.7095], ["S", "8j", 0.2392, 0.3308, 0.71]], "relaxed_in": "r²SCAN+rVV10", "starting_structure": "a calculated one from the Alexandria database"}, "ground_state": {"method": "r²SCAN+rVV10", "program": "our DFT code", "energy_above_hull_meV_per_atom": 0, "magnetic_order": "ferromagnetic", "kind_of_order_is_decided_in_this_method": false}, "notes_on_the_results": {"notes": ["Part of Ce 5d lies far down, among the s bands, which pull its lower mark down to −12.5 eV, and can pull its centre too, which comes out at −4.73 eV, so neither is given as a value.", "Part of U 6d lies far down, among the s bands, which pull its lower mark down to −13.3 eV, and can pull its centre too, which comes out at −5.29 eV, so neither is given as a value.", "The highest energy at which K 3p holds most of the states is −14.85 eV, and the next band begins 0.85 eV above that.", "The remaining notes are on the crystal's structure and ground state.", "The magnetic order is undecided, since an order that lay near or below parallel spins in rougher runs has no final run on this structure."]}, "run_times": {"this_property": ["Our DFT code, r²SCAN+rVV10 single point with density of states (24 atoms, 48 k-points, 320-point k-mesh for the density of states, spin-polarised): 48 min on 16 vCPUs (Intel Xeon)."]}}